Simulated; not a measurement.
{"material": "amorphous SiO₂/largely crystalline HfO₂ with an oxide layer of 50% Li and 50% Nb", "family": "dipole layers between amorphous silica and largely crystalline hafnia", "design": {"dopant": "Li", "codopant": "Nb", "share": 50}, "added_cations_1e14_per_cm2": {"Li": 3.63, "Nb": 3.63}, "method": "Learned potentials made this structure. NEP89 quenched the two films, and PET-MAD relaxed them, and then, with every mass set to 25 u, melted the middle of the stack at 5000 K, held it at 3200 K for 4.5 ps, cooled it to 1400 K in 9 ps and then to 100 K, and relaxed it. r²SCAN at 500 eV (PAW, Γ point, dipole correction) then relaxed it for up to 12 steps, towards 0.12 eV/Å. Atoms tagged 0 stayed where the potentials put them, and those tagged 2 moved as one body. The undoped stacks' and crystalline oxides' values were calculated beforehand in the DFT code, with the same PAW files. A threshold shift is the vacuum step of a blank, which is the same stack with a layer of HfO₂, less this stack's.", "check_against_measurements": "This method missed its check: for six elements, differences between mean shifts were 0.32 V off, where 0.25 was allowed and predicting no change gives 0.44. That supports a large change's direction, and not its size. The other quantities are unchecked. No measured shift was compared for Li. No measured shift was compared for Nb.", "limits": "There is no silicon channel, gate metal or fixed charge, and the layer was put at the interface by hand. The potentials have no explicit long-range electrostatics. PET-MAD's energies favour large dipoles more than r²SCAN's do, so it probably exaggerates differences between layers. The slab's free faces can set its gap. The melt's height is fixed by an assumed volume for each oxide, which the added thickness mostly repeats.", "note": "This is one small glass. Its step scatters from glass to glass by 0.6 to 1.2 V, depending on the layer, so only the mean of many is a prediction. A state's shares are as the DFT code divides it among the atoms, and another division would give other shares.", "zero_of_the_shifts": "The blank only adds HfO₂ to HfO₂, which should shift nothing, yet its vacuum step lies 0.26 ± 0.05 V from that of the stack with no layer, for an unknown cause. So the zero of these shifts is unsure by about that much, and those from the blank were mostly more negative than the measured ones.", "threshold_shift_of_all_cells_V": {"mean": -0.575, "standard_error": 0.079, "cells": 125, "mean_from_the_stack_with_no_layer": -0.315}, "r2SCAN": {"vacuum_step_hafnia_less_silica_eV": -0.902, "slab_gap_eV": 3.295, "highest_filled_state_shares": {"O": 0.95, "Si": 0.03, "Hf": 0.02, "Nb": 0.0, "Li": 0.0}, "lowest_empty_state_shares": {"O": 0.34, "Si": 0.0, "Hf": 0.08, "Nb": 0.59, "Li": 0.0}, "threshold_shift_V": -0.775, "largest_force_left_eV_per_angstrom": 0.115, "dopants": {"Li": {"effective_coordination_number": 2.53, "oxygen_bond_angstrom": 1.951, "share_of_its_oxygens_on_Si": 0.45, "share_of_its_oxygens_on_Hf": 0.45}, "Nb": {"effective_coordination_number": 4.71, "oxygen_bond_angstrom": 1.935, "share_of_its_oxygens_on_Si": 0.11, "share_of_its_oxygens_on_Hf": 0.68}}, "Si_O_Si_bridges": 44, "oxygens_on_one_Si": 8, "O_O_bonds": 0}, "structure_from_the_learned_potentials": {"cell_angstrom": [10.5, 10.5, 29.0], "elements": "O O O O Si O O Si Si Si O O Si O O O O Si Si O O O O O Si Si O Si O O O O O Si Si Si O Si Si Si Si O O O O O O Si O O O O O O O O O O Si Si Si O O Si O O Si O O O Si O O O Hf O O Hf O O O Hf O O Hf O Hf Hf O O O O Hf Hf Hf O O O Hf Hf O O O O O O O Hf Hf Hf Hf O O Hf Hf O O O O Hf O O Hf Hf O Hf O Hf O O O Hf O O O O O O Hf O O O O O Nb O O O O Nb Li O Li O Nb O O O Li O Nb Li O O", "tags": "01001011111001110110111010011010100000000111001001101010000100000110111021211212122221222112111221122222221111111222111112112112121212122222121111111111111111111111", "positions_angstrom": [[6.782, 2.084, 7.643], [9.625, 7.929, 11.018], [2.41, 1.189, 8.441], [6.141, 0.869, 5.404], [1.455, 5.296, 12.123], [6.708, 7.78, 6.672], [7.168, 3.154, 14.885], [8.71, 1.022, 12.05], [10.191, 4.919, 9.886], [5.501, 7.327, 10.556], [10.063, 1.793, 12.611], [4.824, 8.987, 5.524], [7.979, 6.825, 7.09], [5.547, 10.118, 12.542], [4.22, 4.207, 10.612], [1.031, 5.547, 10.569], [10.348, 5.186, 8.325], [2.354, 0.573, 9.925], [8.529, 7.233, 10.032], [9.706, 1.882, 8.046], [1.351, 1.496, 10.757], [5.277, 6.475, 11.907], [8.8, 5.648, 10.289], [5.014, 4.557, 7.84], [5.077, 10.289, 11.02], [10.426, 5.354, 6.71], [1.465, 5.712, 6.258], [0.457, 2.596, 11.535], [1.991, 9.479, 9.601], [2.702, 5.34, 8.536], [10.094, 3.393, 10.404], [10.083, 3.88, 6.153], [7.369, 1.839, 12.337], [9.359, 0.531, 8.88], [7.016, 2.098, 6.03], [4.957, 0.007, 6.132], [5.346, 5.989, 5.582], [6.513, 0.741, 8.5], [1.21, 9.049, 8.164], [5.143, 7.518, 6.192], [9.977, 2.309, 6.499], [7.063, 7.677, 10.486], [8.51, 10.316, 13.139], [3.001, 5.567, 12.49], [9.336, 6.486, 6.214], [7.905, 10.429, 8.519], [3.595, 0.475, 10.945], [2.366, 6.455, 7.409], [0.948, 1.643, 6.164], [4.759, 8.768, 10.5], [5.988, 0.73, 10.04], [7.331, 5.355, 7.279], [0.543, 6.374, 12.877], [8.602, 1.874, 5.69], [1.244, 3.714, 12.385], [1.222, 7.476, 7.954], [6.362, 3.542, 5.63], [3.753, 7.246, 7.055], [2.174, 0.802, 6.844], [5.614, 3.333, 14.384], [5.979, 4.816, 6.56], [10.334, 9.829, 8.439], [5.356, 10.391, 7.729], [4.13, 4.898, 9.157], [1.809, 9.721, 6.816], [0.718, 9.021, 12.787], [4.478, 5.074, 12.041], [3.577, 0.885, 6.024], [9.192, 0.738, 10.49], [4.876, 6.382, 9.425], [10.235, 7.79, 12.571], [8.545, 7.534, 8.41], [7.644, 5.561, 21.77], [7.462, 4.253, 17.791], [2.392, 6.68, 22.067], [2.101, 4.158, 19.536], [2.106, 2.498, 17.515], [9.394, 1.428, 22.068], [9.354, 6.969, 19.959], [7.641, 8.087, 21.578], [6.25, 0.089, 15.8], [4.142, 4.096, 23.167], [4.134, 2.839, 21.584], [5.892, 8.052, 23.53], [2.391, 1.431, 22.068], [9.568, 8.834, 16.24], [5.894, 6.678, 22.062], [4.141, 9.345, 23.164], [2.394, 5.246, 23.596], [0.53, 6.541, 18.186], [9.549, 9.37, 19.216], [0.639, 8.086, 21.58], [7.674, 8.33, 19.448], [4.156, 8.383, 19.368], [4.079, 2.918, 19.447], [5.895, 5.244, 23.59], [0.64, 2.837, 21.585], [2.217, 9.323, 18.943], [6.653, 0.586, 13.871], [5.893, 1.429, 22.066], [9.393, 2.801, 23.538], [2.39, 8.053, 23.536], [5.892, 10.493, 23.593], [2.393, 10.495, 23.594], [4.142, 0.314, 21.774], [7.642, 2.836, 21.582], [6.878, 7.529, 15.53], [8.555, 3.084, 16.337], [5.969, 0.336, 17.96], [0.7, 2.57, 19.238], [5.87, 5.558, 18.409], [0.589, 0.729, 18.102], [5.907, 6.93, 19.919], [0.642, 9.342, 23.165], [7.643, 9.341, 23.163], [9.393, 10.491, 23.595], [5.898, 9.455, 19.631], [4.219, 6.885, 18.005], [4.323, 1.638, 17.799], [9.3, 0.026, 17.348], [7.543, 9.535, 17.808], [7.643, 0.312, 21.776], [2.485, 5.698, 18.331], [7.632, 2.932, 19.497], [9.391, 8.05, 23.533], [0.6, 8.164, 19.518], [9.375, 1.819, 19.933], [7.644, 4.095, 23.163], [7.748, 1.702, 17.755], [9.391, 5.244, 23.592], [2.479, 1.583, 19.915], [0.643, 4.093, 23.169], [7.701, 6.749, 18.092], [5.891, 2.804, 23.534], [2.423, 2.73, 14.702], [0.643, 0.31, 21.775], [0.644, 5.559, 21.776], [2.391, 2.803, 23.54], [9.394, 6.678, 22.063], [4.134, 8.089, 21.58], [2.452, 0.112, 15.965], [4.141, 5.563, 21.775], [5.929, 1.65, 19.808], [9.026, 7.571, 13.664], [8.63, 7.334, 15.493], [4.32, 9.634, 17.691], [4.806, 4.004, 15.612], [2.445, 7.011, 19.953], [5.866, 4.169, 19.812], [2.595, 0.453, 17.672], [10.339, 10.407, 13.876], [2.101, 5.174, 16.398], [2.118, 8.887, 11.591], [5.059, 1.858, 14.047], [2.982, 3.565, 16.135], [5.347, 4.232, 13.063], [10.083, 3.687, 17.704], [9.396, 1.378, 15.833], [5.606, 8.809, 16.02], [9.094, 5.569, 16.172], [9.284, 5.521, 18.33], [3.336, 1.115, 14.441], [4.137, 4.407, 18.038], [9.041, 4.476, 19.814]]}, "structure_after_r2SCAN": {"cell_angstrom": [10.5, 10.5, 29.0], "elements": "O O O O Si O O Si Si Si O O Si O O O O Si Si O O O O O Si Si O Si O O O O O Si Si Si O Si Si Si Si O O O O O O Si O O O O O O O O O O Si Si Si O O Si O O Si O O O Si O O O Hf O O Hf O O O Hf O O Hf O Hf Hf O O O O Hf Hf Hf O O O Hf Hf O O O O O O O Hf Hf Hf Hf O O Hf Hf O O O O Hf O O Hf Hf O Hf O Hf O O O Hf O O O O O O Hf O O O O O Nb O O O O Nb Li O Li O Nb O O O Li O Nb Li O O", "tags": "01001011111001110110111010011010100000000111001001101010000100000110111021211212122221222112111221122222221111111222111112112112121212122222121111111111111111111111", "positions_angstrom": [[6.782, 2.084, 7.643], [9.614, 7.92, 10.97], [2.41, 1.189, 8.441], [6.141, 0.869, 5.404], [1.354, 5.316, 12.16], [6.708, 7.78, 6.672], [7.04, 2.931, 14.609], [8.684, 1.004, 11.987], [10.173, 4.911, 9.88], [5.461, 7.369, 10.5], [9.996, 1.801, 12.588], [4.824, 8.987, 5.524], [7.979, 6.825, 7.09], [5.524, 10.021, 12.44], [4.138, 4.253, 10.622], [0.99, 5.562, 10.589], [10.348, 5.186, 8.325], [2.336, 0.588, 9.93], [8.504, 7.205, 10.023], [9.706, 1.882, 8.046], [1.359, 1.518, 10.788], [5.034, 6.64, 11.875], [8.77, 5.618, 10.269], [5.014, 4.557, 7.84], [5.06, 10.288, 10.936], [10.426, 5.354, 6.71], [1.465, 5.712, 6.258], [0.405, 2.6, 11.532], [1.964, 9.49, 9.614], [2.702, 5.34, 8.536], [10.09, 3.373, 10.354], [10.083, 3.88, 6.153], [7.338, 1.83, 12.149], [9.359, 0.531, 8.88], [7.016, 2.098, 6.03], [4.957, 0.007, 6.132], [5.346, 5.989, 5.582], [6.513, 0.741, 8.5], [1.21, 9.049, 8.164], [5.143, 7.518, 6.192], [9.977, 2.309, 6.499], [7.043, 7.611, 10.52], [8.426, 10.301, 13.055], [2.899, 5.53, 12.565], [9.336, 6.486, 6.214], [7.905, 10.429, 8.519], [3.585, 0.484, 10.928], [2.366, 6.455, 7.409], [0.948, 1.643, 6.164], [4.797, 8.824, 10.272], [5.96, 0.785, 10.013], [7.331, 5.355, 7.279], [0.434, 6.398, 12.894], [8.602, 1.874, 5.69], [1.102, 3.747, 12.414], [1.222, 7.476, 7.954], [6.362, 3.542, 5.63], [3.753, 7.246, 7.055], [2.174, 0.802, 6.844], [5.51, 3.274, 14.13], [5.979, 4.816, 6.56], [10.334, 9.829, 8.439], [5.356, 10.391, 7.729], [4.13, 4.898, 9.157], [1.809, 9.721, 6.816], [0.535, 9.025, 12.852], [4.376, 5.166, 12.02], [3.577, 0.885, 6.024], [9.252, 0.696, 10.476], [4.906, 6.366, 9.386], [10.086, 7.786, 12.566], [8.545, 7.534, 8.41], [7.423, 5.417, 21.392], [7.293, 4.154, 17.44], [2.172, 6.536, 21.689], [1.88, 4.033, 19.168], [1.853, 2.353, 17.168], [9.174, 1.284, 21.69], [9.138, 6.815, 19.578], [7.421, 7.943, 21.2], [5.996, 0.037, 15.554], [3.922, 3.952, 22.789], [3.913, 2.696, 21.206], [5.672, 7.909, 23.152], [2.171, 1.287, 21.69], [9.302, 8.75, 16.014], [5.674, 6.535, 21.684], [3.921, 9.201, 22.787], [2.174, 5.102, 23.219], [0.318, 6.424, 17.797], [9.323, 9.23, 18.926], [0.419, 7.942, 21.203], [7.428, 8.205, 19.102], [3.918, 8.237, 18.998], [3.858, 2.8, 19.092], [5.675, 5.1, 23.213], [0.42, 2.693, 21.208], [1.993, 9.179, 18.576], [6.585, 0.616, 13.711], [5.673, 1.285, 21.689], [9.173, 2.657, 23.161], [2.169, 7.909, 23.158], [5.672, 10.349, 23.216], [2.173, 10.351, 23.217], [3.921, 0.17, 21.397], [7.421, 2.693, 21.205], [6.567, 7.457, 15.283], [8.457, 2.966, 16.021], [5.72, 0.233, 17.648], [0.492, 2.447, 18.895], [5.652, 5.426, 17.999], [0.393, 0.584, 17.804], [5.697, 6.778, 19.522], [0.422, 9.198, 22.788], [7.423, 9.197, 22.786], [9.173, 10.348, 23.217], [5.637, 9.31, 19.305], [3.988, 6.765, 17.611], [4.094, 1.583, 17.385], [9.062, -0.052, 17.133], [7.308, 9.478, 17.543], [7.423, 0.168, 21.399], [2.254, 5.567, 17.941], [7.414, 2.823, 19.132], [9.171, 7.906, 23.155], [0.387, 8.033, 19.146], [9.148, 1.666, 19.544], [7.424, 3.951, 22.785], [7.561, 1.614, 17.402], [9.171, 5.1, 23.215], [2.284, 1.45, 19.548], [0.423, 3.949, 22.792], [7.51, 6.677, 17.693], [5.671, 2.66, 23.157], [2.393, 2.564, 14.388], [0.423, 0.166, 21.398], [0.424, 5.415, 21.399], [2.171, 2.66, 23.162], [9.174, 6.534, 21.686], [3.914, 7.945, 21.203], [2.223, 0.002, 15.603], [3.921, 5.419, 21.398], [5.696, 1.526, 19.44], [8.778, 7.493, 13.502], [8.322, 7.253, 15.312], [4.082, 9.544, 17.357], [4.734, 3.884, 15.408], [2.222, 6.869, 19.58], [5.662, 4.05, 19.416], [2.368, 0.331, 17.309], [10.158, 10.387, 13.99], [1.957, 4.97, 16.02], [1.793, 8.922, 11.53], [4.933, 1.849, 13.663], [2.882, 3.377, 15.853], [5.382, 4.36, 12.944], [9.927, 3.585, 17.377], [9.259, 1.231, 15.546], [5.229, 8.752, 15.604], [8.876, 5.465, 15.864], [9.075, 5.41, 17.994], [3.253, 0.981, 14.023], [3.907, 4.293, 17.717], [8.836, 4.336, 19.47]]}, "run_times": ["melt and quench of 2 cells with the learned potential PET-MAD, 64 runs (164 atoms): 2,127 to 5,883 s each on 4 vCPUs (AMD EPYC, Intel Xeon).", "r²SCAN relaxation, 125 runs (164 atoms): 100 to 627 s each on 16 vCPUs (AMD EPYC, Intel Xeon).", "HSE06 single point, 4 runs (164 atoms): 667 to 823 s each on 16 vCPUs (AMD EPYC, Intel Xeon)."]}